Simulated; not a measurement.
{"material": "P6₃mc AlN(10-10) on Fm-3m HfN(100)", "what": "A dielectric film's permittivity, and the inverse capacitance of its ideal interface, calculated in r²SCAN+rVV10", "check_against_measurements": "The interface capacitance from this method failed its check against measurements, so it is only an ideal, abrupt interface's and shouldn't be taken for a real device's. On six measured capacitors it did worse than guessing, being about 60 m²/F too low for two of amorphous Al₂O₃, for which sapphire stood in, and from 7 too low to 9 too high for the others. The permittivities were far better than guessing, but also missed the bars that were set beforehand: the static one through a few crystals with soft modes, and the electronic one narrowly.", "cell": {"method": "Both lattices are from r²SCAN+rVV10 in VASP, and the electrode is strained to fit the film. This is the pair's smallest fit, whose faces needn't be those that would grow. The learned potential PET-MAD, with D3's dispersion, relaxed 32 placings and chose the endings and how the two lie. r²SCAN+rVV10 in our DFT code then relaxed the stack to 0.01 eV/Å, within any symmetry that it nearly had, and with the electrode's last 3 Å held where that potential left it. The DFT runs have no spin. It wasn't searched for unstable modes, and nothing tests whether the two would react.", "film": {"bulk_lattice_lengths_A": [3.102, 3.102, 4.972], "atoms": 64, "thickness_between_outer_atoms_A": 19.8, "plane_at_the_interface_before_relaxing": "2 Al and 2 N"}, "electrode": {"bulk_lattice_lengths_A": [4.514, 4.514, 4.514], "atoms": 30, "thickness_between_outer_atoms_A": 9.3, "plane_at_the_interface_before_relaxing": "3 Hf and 3 N", "strain_in_the_plane": "+3.8% and −2.8%"}, "shortest_distance_across": "2.28 Å, from the electrode's Hf to the film's N"}, "definitions": "The permittivity is along the film's normal. For a film of thickness t, 1/C per area is t/(ε ε₀) plus this one interface's inverse capacitance, and a capacitor's other interface adds its own. t counts from where the film would begin if all its atoms had the density of its middle, and each Å by which that plane is moved into the film adds 11.29/ε m²/F. A negative value only means that the film acts thinner than t. The added oxide thickness is the same quantity in Å of SiO₂. The electrode's imperfect screening is included. A small part of that, the Fermi level's rise within its bands, was worked out from its levels outside the program. Here t counts from 1.36 Å above the electrode's highest atom. Our DFT code's own output counts t from the input's dielectric_boundary, midway between the two sides, and lacks that small part, so it prints another value.", "with_relaxed_ions": {"method": "r²SCAN+rVV10, on 8×3 k-points with 0.15 eV of Gaussian smearing. A charged sheet over the film draws in 3×10¹² electrons per cm², and the values come from a straight line through the potential's change in the film. The ions relax in its field, at 0 K, with the film free along its normal and in shear but clamped in its plane. Constant forces cancel those that the first relaxation left.", "program": "Our DFT code (PAW, 500 eV)", "known_error": "The permittivity was a median of 4% from measurements at room temperature, on 39 crystals, but four of the five measured above 30 came out 18 to 110% too high. The inverse capacitance failed its check, and in trials on about 40 stacks a thicker film, a tighter relaxation or an electrode's finer k-mesh moved it by up to 0.8 m²/F, but for one that then fell into another structure.", "errors_from_the_lines_bend_and_any_leak_alone": {"permittivity": 0.07, "inverse_capacitance_m2_per_F": 0.1}, "static_permittivity": 7.89, "inverse_interface_capacitance_m2_per_F": -1.2, "added_oxide_thickness_A": -0.4}, "with_frozen_ions": {"method": "r²SCAN+rVV10, on 8×3 k-points with 0.15 eV of Gaussian smearing. A charged sheet over the film draws in 3×10¹² electrons per cm², and the values come from a straight line through the potential's change in the film. The ions are frozen.", "program": "Our DFT code (PAW, 500 eV)", "known_error": "The permittivity was 5% too high on average, against 36 measured crystals. This inverse capacitance wasn't compared with measurements. A k-mesh twice as fine moved it by up to 0.3 m²/F on ten electrodes. VASP repeated it within 0.5 on five of the six stacks that had a value in both codes.", "errors_from_the_lines_bend_and_any_leak_alone": {"permittivity": 0.02, "inverse_capacitance_m2_per_F": 0.1}, "electronic_permittivity": 4.2, "inverse_interface_capacitance_m2_per_F": -0.5, "added_oxide_thickness_A": -0.2}, "bulk_crystal": {"method": "The dielectric response of the film's bulk crystal in r²SCAN+rVV10, along the film's normal, at 0 K and in a fixed cell", "program": "our DFT code", "known_error": "Against measurements, the electronic value was 5% too high on average (41 crystals). The static one was a median of 5% off (43), but up to 60% too high where a mode is soft, and over three times too high in rutile.", "pressure_at_this_lattice_GPa": 0.3, "static_permittivity": 7.74, "electronic_permittivity": 4.19}, "structure": {"about": "As relaxed above. The first 64 atoms are the film's.", "cell_in_the_plane_A": [[3.102, 0.0], [0.0, 9.944]], "symbols": "Al N Al N Al N Al N Al N Al N Al N Al N Al N Al N Al N Al N Al N Al N Al N Al N Al N Al N Al N Al N Al N Al N Al N Al N Al N Al N Al N Al N Al N Al N Al N Al N Hf N Hf N Hf N Hf N Hf N Hf N Hf N Hf N Hf N Hf N Hf N Hf N Hf N Hf N Hf N", "positions_A": "1.56 4.75 37.05; 1.56 3.00 37.25; 3.11 2.42 36.48; 3.11 0.52 36.41; 3.11 4.86 34.57; 3.11 2.98 34.60; 1.56 2.40 33.72; 1.56 0.49 33.71; 1.56 4.87 31.91; 1.56 2.98 31.92; 0.01 2.39 31.02; 0.01 0.49 31.02; 3.11 4.87 29.22; 3.11 2.98 29.23; 1.56 2.39 28.33; 1.56 0.49 28.33; 1.56 4.87 26.53; 1.56 2.98 26.54; 0.01 2.39 25.65; 0.01 0.49 25.65; 3.11 4.87 23.83; 3.11 2.97 23.86; 1.56 2.39 22.96; 1.56 0.49 22.96; 1.56 4.86 21.11; 1.56 2.97 21.18; 0.01 2.40 20.28; 0.01 0.50 20.26; 0.01 4.89 18.29; 3.11 2.96 18.49; 1.56 2.27 17.60; 1.56 0.34 17.52; 1.56 9.72 37.05; 1.56 7.97 37.25; 3.11 7.39 36.48; 3.11 5.49 36.40; 3.11 9.83 34.57; 3.11 7.95 34.60; 1.56 7.37 33.72; 1.56 5.47 33.71; 1.56 9.84 31.91; 1.56 7.95 31.92; 0.01 7.36 31.03; 0.01 5.46 31.02; 3.11 9.85 29.23; 3.11 7.95 29.23; 1.56 7.36 28.34; 1.56 5.46 28.33; 1.56 9.84 26.54; 1.56 7.95 26.55; 0.01 7.36 25.65; 0.01 5.46 25.63; 3.11 9.84 23.85; 3.11 7.95 23.86; 1.56 7.35 22.98; 1.56 5.46 22.92; 1.56 -0.09 21.16; 1.56 7.94 21.19; 0.01 7.33 20.33; 0.01 5.44 20.19; 0.01 9.84 18.47; 0.01 7.98 18.57; 1.56 7.41 17.79; 1.56 5.62 17.45; 1.56 6.23 6.19; 0.01 4.58 6.00; 0.01 4.58 8.35; 1.56 6.23 8.32; 1.56 6.26 10.58; 0.01 4.59 10.56; 0.01 4.64 12.77; 1.56 6.27 12.88; 1.56 6.16 15.18; 0.01 4.59 15.01; 1.56 2.92 6.19; 0.01 1.26 6.00; 0.01 1.26 8.35; 1.56 2.92 8.32; 1.56 2.91 10.55; 0.01 1.25 10.59; 0.01 1.23 12.83; 1.56 2.91 12.78; 1.56 3.03 14.95; 0.01 1.26 14.99; 1.56 9.55 6.19; 0.01 7.89 6.00; 0.01 7.89 8.35; 1.56 9.55 8.32; 1.56 9.54 10.56; 0.01 7.91 10.65; 0.01 7.91 12.96; 1.56 9.55 12.90; 1.56 9.70 15.32; 0.01 7.95 15.29"}, "run_times": ["structure search with the learned potential PET-MAD and D3 (94 atoms): 126 s on 16 vCPUs (AMD EPYC).", "r²SCAN+rVV10 relaxation of the stack in our DFT code (94 atoms): 280 s on 16 vCPUs (AMD EPYC).", "r²SCAN+rVV10 gating of the stack with frozen ions in our DFT code (94 atoms): 270 s on 16 vCPUs (AMD EPYC).", "r²SCAN+rVV10 gating of the stack with relaxed ions in our DFT code (94 atoms): 1,645 s on 16 vCPUs (AMD EPYC).", "r²SCAN+rVV10 dielectric response of the bulk crystal in our DFT code (4 atoms): 18 s on 16 vCPUs (AMD EPYC)."]}